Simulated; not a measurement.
{"formula": "La2PdAl6Si4", "space_group": "R-3m", "property": "electric field gradients and quadrupole couplings", "method": {"name": "r²SCAN", "program": "dft", "known_error": "In our tests on 74 crystals, 83 quadrupole couplings of various elements lay typically 10% from the measured ones, and within 25% four times in five, though small ones can be far off."}, "notes": ["The gradients are for atoms at rest. Vzz is the tensor's principal value of largest size. A coupling is the size of eQVzz/h, for the isotope's tabulated quadrupole moment Q (Stone, IAEA, INDC(NDS)-0833, 2021). A site's number counts its element's sites in the structure's order."], "caution": "Some of these results are doubtful; see the notes after them.", "structure": {"cell": {"a": 4.192, "c": 53.072}, "sites": [["La", "6c", 0, 0, 0.4326], ["Pd", "3a", 0, 0, 0], ["Al", "6c", 0, 0, 0.0477], ["Al", "6c", 0, 0, 0.1842], ["Al", "6c", 0, 0, 0.3192], ["Si", "6c", 0, 0, 0.1365], ["Si", "6c", 0, 0, 0.2696]], "relaxed_in": "r²SCAN", "starting_structure": "a guess, made by putting other elements into another crystal's structure, and relaxing or resizing it with learned potentials"}, "values": {"sites": {"La": {"Vzz_1e21_V_per_m2": 0.82, "asymmetry": 0.0, "isotope": "139La", "quadrupole_coupling_size_MHz": 4.09, "highest_NQR_line_MHz": 0.876}, "Pd": {"Vzz_1e21_V_per_m2": null}, "Al1": {"Vzz_1e21_V_per_m2": -1.84, "asymmetry": 0.0, "Vzz_axis": "along c (towards a neighbouring Pd)", "isotope": "27Al", "quadrupole_coupling_size_MHz": 6.51, "highest_NQR_line_MHz": 1.95}, "Al2": {"Vzz_1e21_V_per_m2": -0.27, "asymmetry": 0.0, "Vzz_axis": "along c (towards a neighbouring Si)", "isotope": "27Al", "quadrupole_coupling_size_MHz": 0.974, "highest_NQR_line_MHz": 0.292}, "Al3": {"Vzz_1e21_V_per_m2": 1.96, "asymmetry": 0.0, "Vzz_axis": "along c (towards a neighbouring Si)", "isotope": "27Al", "quadrupole_coupling_size_MHz": 6.95, "highest_NQR_line_MHz": 2.09}, "Si1": {"Vzz_1e21_V_per_m2": -0.8, "asymmetry": 0.0}, "Si2": {"Vzz_1e21_V_per_m2": -1.02, "asymmetry": 0.0}}}, "ground_state": {"method": "r²SCAN", "program": "dft", "energy_above_hull_meV_per_atom": 0, "magnetic_order": "none"}, "notes_on_the_results": {"notes": ["In 10²¹ V/m², Vzz comes out as +0.08 (asymmetry 0.00) at Pd. That isn't given as a value, since it changes much with the k-points.", "By Löwdin's projections, Al1's p orbital along the axis of Vzz holds 0.80 electrons, and the two across it 0.61 each on average; Al2's p orbital along the axis of Vzz holds 0.66 electrons, and the two across it 0.63 each on average; Al3's p orbital along the axis of Vzz holds 0.59 electrons, and the two across it 0.75 each on average. These counts move charge from anions to cations, so they compare only between sites with like neighbours, and to about 0.03 electron. In our tests an imbalance of under 0.2 electron followed the gradient poorly.", "At La, Si1 and Si2, a coarser mesh of k-points may change the gradient by up to a quarter, or by 0.04 × 10²¹ V/m² where it is small."]}, "run_times": {"this_property": ["r²SCAN single point with electric field gradients (13 atoms, 675 k-points): 9 s on 16 vCPUs (AMD EPYC).", "r²SCAN single point with electric field gradients (13 atoms, 361 k-points): 15 s on 4 vCPUs (AMD EPYC).", "r²SCAN single point (13 atoms, 361 k-points): 21 s on 4 vCPUs (AMD EPYC).", "Together these used 4.8 vCPU-minutes."]}}